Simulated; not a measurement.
{"title": "First ligand exchange, on hydroxylated monoclinic HfO₂(-111), with 2.3 terminal OH and 2.3 bridging OH per nm²: MoO₂Cl₂ binds at O–H and loses Cl as HCl", "sort": "first ligand exchange", "process": "Steps of this sort occur in a precursor's half-cycle of atomic layer deposition. These molecules and this surface are one of many combinations that were calculated for comparison, and need not be a working process.", "equation": "O–H* + MoO₂Cl₂ → O–MoO₂Cl* + HCl", "notation": "A star marks what is bound to the surface.", "surface": "hydroxylated monoclinic HfO₂(-111), with 2.3 terminal OH and 2.3 bridging OH per nm²", "molecules": ["MoO₂Cl₂, dichlorodioxomolybdenum", "HCl, hydrogen chloride"], "series": [{"series": "on several surfaces: MoO₂Cl₂ binds at X–H and loses Cl as HCl", "what_changes": "the surface", "here": "hydroxylated monoclinic HfO₂(-111), with 2.3 terminal OH and 2.3 bridging OH per nm²"}, {"series": "on hydroxylated monoclinic HfO₂(-111), with 2.3 terminal OH and 2.3 bridging OH per nm²: a precursor of Mo binds at O–H and loses Cl as HCl", "what_changes": "the rest of the precursor", "here": "MoO₂Cl₂"}, {"series": "on hydroxylated monoclinic HfO₂(-111), with 2.3 terminal OH and 2.3 bridging OH per nm²: MoO₂Cl₂ loses one Cl after another, the first as it arrives from the gas", "what_changes": "the number of ligands already lost", "here": 0}], "method": {"slab": "The slab was cut from the bulk crystal, with 3 trilayers, of which the lowest is held. Water was split on it, at places that were sought with the learned potential PET-MAD and ranked in r²SCAN+rVV10. Its back has the same ending, which is held too. The cell has r²SCAN+rVV10's own lattice constants. A terminal OH can lean over to bridge two Hf at almost no change of energy, so an adsorbate can move it. On the like face of ZrO₂ every OH is bridging. For this record DFT relaxed all but the 45 held atoms of the slab's 126 (Hf₃₆H₁₂O₇₈), in a periodic cell of 11.87 by 12.09 Å at 114° (1.31 nm²) that is 30 Å high.", "dft": "Plane-wave PAW DFT in our DFT code, with a cutoff of 540 eV (around which the plane waves fade out), the Γ point alone, Gaussian smearing of 0.01 eV and a dipole correction. Each gas is one molecule in a box, at the same cutoff. Structures were converged on r²SCAN+rVV10's own forces, to 0.03 eV/Å unless a doubt says otherwise, by our optimiser, in which a learned potential only chooses the next point. Each energy is then a single point with a search for lower electronic states, magnetic ones included. The values in HSE06-D3(BJ), rev-vdW-DF2, RPBE and ωB97M-V are such single points on r²SCAN+rVV10's structures, and not those methods' own minima or saddles. RPBE has no dispersion term, so can put a state that dispersion binds, as it does a large adsorbed molecule, far too high.", "search": "Paths were searched with the potential PET-MAD (PET-MAD-S 1.6, learned from r²SCAN without spin), with D3(BJ) added. From 26 choices of reacting atoms it relaxed 224 poses with the bonds half made, tried to climb from 32 of them to saddles, and drove the bonds from 20 other starts, and found 20 paths, repeats included. The choices were of these sorts: at an OH bonded to one Hf, with that group's own hydrogen; at an OH bonded to two Hf, with that group's own hydrogen; at an OH bonded to two Hf, with the proton of a neighbour, an OH bonded to one Hf; at an OH bonded to one Hf, with the proton of a neighbour, an OH bonded to two Hf; at an O atom bonded to three Hf, with the proton of a neighbour, an OH bonded to two Hf; at an O atom bonded to three Hf, with the proton of a neighbour, an OH bonded to one Hf; at an OH bonded to one Hf, with that group's own hydrogen, from a start that also touches an O atom bonded to three Hf; at an OH bonded to two Hf, with that group's own hydrogen, from a start that also touches an OH bonded to one Hf; and 2 more. A second learned potential made 177 further searches for saddles and relaxed 200 poses of the adsorbed gas. 5 of the lowest paths were then tried in DFT. The record gives one that runs downhill from the gas if there is one, and otherwise the lowest, preferring those without side reactions. Each saddle has a negative curvature in DFT, and was followed down on both sides. A lower path, or another reaction altogether, may exist. Any barrier between the gas and the path's start wasn't searched for in DFT.", "zero_point_terms": "They are harmonic, from the vibrations of 8 atoms at and around the reacting bonds, with all the others held. Each is for r²SCAN+rVV10's own states, and needn't suit a method whose value is between others.", "warnings": "The optimiser's points go through the program's interface for dynamics, which can warn of a trajectory's energy whenever the search jumps to an unrelated structure. A real change of electronic state at a given structure shows against its single point, and is then listed as a doubt."}, "known_errors": ["This sort of step missed our check against measurements. Against 4 measured apparent activation energies, of silanes with silica's OH and of water with Al–CH₃, with zero-point terms added, r²SCAN+rVV10 was off by 0.27 eV on average (31% of their mean size), and too low in 2. On the same structures the error was 0.26 eV (30%) in HSE06-D3(BJ), 0.28 eV (33%) in rev-vdW-DF2, 0.48 eV (56%) in RPBE. Of 5 differences over 0.3 eV between those cases, r²SCAN+rVV10 had the right sign in 3, and was off by 0.45 eV (55%) on average. One reference was measured in supercritical CO₂, and one is our slope through two measured rates. No barrier of a metal precursor, or on a nitride, was checked. As a rough test of energies, one molecule's ligand exchanges in r²SCAN+rVV10 released this share of a whole cycle's measured heat, which includes the film's condensation: 72% for Al₂O₃.", "In 97 random steps of this kind, searched with one potential, a second search with twice the tries found a path more than 0.1 eV lower, or one with no barrier, in 16, where barriers averaged 0.9 eV. Three slower ones hadn't ended, and neither search can find a mechanism that wasn't among its routes.", "On our structures, mostly of non-metals, VASP's single points repeated 133 of r²SCAN+rVV10's barriers to 0.008 eV on average (1% of their mean size), and 159 reaction energies to 0.012 eV (1%). A finer k-mesh moved such values by under 0.01 eV on average (under 1%), and by 0.17 eV at most.", "Energies are electronic ones, extrapolated to no smearing, with no zero-point, thermal or entropy terms and no spin–orbit coupling. They hold for this slab and coverage, and the slab's size wasn't varied for this case."], "doubts": ["Some of these results are doubtful; see the notes after them."], "reacting_bonds": {"site_and_mechanism": "at an OH bonded to one Hf, with that group's own hydrogen", "bonds_to_form": ["H124–Cl131", "Mo127–O121"], "bonds_to_break": ["O121–H124"], "bonds_free_to_break_or_stay": ["Mo127–Cl131"]}, "outcome": "One saddle was found on the path. The path's largest rise is from the adsorbed complex to the products apart.", "values": [{"quantity": "barrier, for a part of the step", "definition": "The energy of the saddle less that of the adsorbed complex. The path itself starts 0.37 eV above the latter, and no barrier between those two was calculated.", "eV": {"r²SCAN+rVV10": 0.68, "HSE06-D3(BJ)": 0.78, "rev-vdW-DF2": 0.67, "RPBE": 0.81, "ωB97M-V": 0.82}, "agreement": "The slab's 4 methods with dispersion span 0.15 eV, or 22% of r²SCAN+rVV10's value.", "zero_point_term_to_add_eV": {"r²SCAN+rVV10": -0.01}}, {"quantity": "saddle's energy from the gas, for a part of the step", "definition": "The energy of the saddle less that of the reactants apart. It's negative where the saddle lies below the gas's level.", "eV": {"r²SCAN+rVV10": -1.73, "HSE06-D3(BJ)": -1.66, "rev-vdW-DF2": -1.22, "RPBE": 0.46, "ωB97M-V": -1.59}, "agreement": "The slab's 4 methods with dispersion agree on the sign, and span 0.51 eV, or 29% of r²SCAN+rVV10's value. RPBE, without dispersion, has the opposite sign to r²SCAN+rVV10.", "zero_point_term_to_add_eV": {"r²SCAN+rVV10": 0.03}}, {"quantity": "reverse barrier, for a part of the step", "definition": "The energy of the saddle less that of intermediate 1.", "eV": {"r²SCAN+rVV10": 0.66, "HSE06-D3(BJ)": 0.69, "rev-vdW-DF2": 0.61, "RPBE": 0.6, "ωB97M-V": 0.69}, "agreement": "The slab's 4 methods with dispersion span 0.08 eV, or 12% of r²SCAN+rVV10's value.", "zero_point_term_to_add_eV": {"r²SCAN+rVV10": -0.01}}, {"quantity": "largest rise", "definition": "Each method's own largest rise from one state to a later one, between the reactants and the products, among the states that it calculated. In r²SCAN+rVV10 it's from the adsorbed complex to the products apart.", "eV": {"r²SCAN+rVV10": 0.92, "HSE06-D3(BJ)": 1.02, "rev-vdW-DF2": 0.76, "RPBE": 0.81, "ωB97M-V": 1.01}, "agreement": "The slab's 4 methods with dispersion span 0.26 eV, or 28% of r²SCAN+rVV10's value.", "zero_point_term_to_add_eV": {"r²SCAN+rVV10": -0.14}}, {"quantity": "adsorption energy", "definition": "The energy of the adsorbed complex less that of the reactants apart. It's negative where the gas binds, before it reacts. Places near the reacting sites were searched, and DFT also began from the lowest pose of a separate search over the whole face.", "eV": {"r²SCAN+rVV10": -2.4, "HSE06-D3(BJ)": -2.44, "rev-vdW-DF2": -1.89, "RPBE": -0.35, "ωB97M-V": -2.41}, "agreement": "The slab's 4 methods with dispersion agree on the sign, and span 0.55 eV, or 23% of r²SCAN+rVV10's value. RPBE, without dispersion, has the same sign as r²SCAN+rVV10.", "zero_point_term_to_add_eV": {"r²SCAN+rVV10": 0.05}}, {"quantity": "reaction energy", "definition": "The energy of the products apart less that of the reactants apart. It's negative where the step releases energy. The surface after was relaxed from this path's end, and may not be in its lowest form.", "eV": {"r²SCAN+rVV10": -1.48, "HSE06-D3(BJ)": -1.42, "rev-vdW-DF2": -1.13, "RPBE": -0.12, "ωB97M-V": -1.4}, "agreement": "The slab's 4 methods with dispersion agree on the sign, and span 0.35 eV, or 24% of r²SCAN+rVV10's value. RPBE, without dispersion, has the same sign as r²SCAN+rVV10.", "zero_point_term_to_add_eV": {"r²SCAN+rVV10": -0.1}}, {"quantity": "reaction energy to the lowest product found", "definition": "The same equation's energy, to the lowest product of a separate search over sites and conformers, which a learned potential proposed and DFT relaxed. No path to that product was calculated. This case's series take this value. Its route or site, before it relaxed: at an OH bonded to one Hf, with that group's own hydrogen, from a start that also touches an O atom bonded to three Hf. In it O109 is bonded to Mo127, Hf97, Hf100 and Hf107; O121 is bonded to Mo127 and Hf97; Mo127 is bonded to O128, O129, O121, O109 and Cl130.", "eV": {"r²SCAN+rVV10": -1.88, "HSE06-D3(BJ)": -1.87, "rev-vdW-DF2": -1.51, "RPBE": -0.49, "ωB97M-V": -1.8}, "agreement": "The slab's 4 methods with dispersion agree on the sign, and span 0.37 eV, or 20% of r²SCAN+rVV10's value. RPBE, without dispersion, has the same sign as r²SCAN+rVV10."}, {"quantity": "reaction energy before anything leaves", "definition": "The energy of the path's end less that of the reactants apart.", "eV": {"r²SCAN+rVV10": -2.09, "HSE06-D3(BJ)": -2.04, "rev-vdW-DF2": -1.63, "RPBE": -0.05, "ωB97M-V": -1.96}, "agreement": "The slab's 4 methods with dispersion agree on the sign, and span 0.46 eV, or 22% of r²SCAN+rVV10's value. RPBE, without dispersion, has the same sign as r²SCAN+rVV10.", "zero_point_term_to_add_eV": {"r²SCAN+rVV10": -0.05}}, {"quantity": "desorption energy of what leaves", "definition": "The energy of the products apart less that of the path's end. It includes the surface's relaxation afterwards, and no barrier to it was searched for.", "eV": {"r²SCAN+rVV10": 0.61, "HSE06-D3(BJ)": 0.62, "rev-vdW-DF2": 0.5, "RPBE": -0.07, "ωB97M-V": 0.56}, "agreement": "The slab's 4 methods with dispersion agree on the sign, and span 0.12 eV, or 20% of r²SCAN+rVV10's value. RPBE, without dispersion, has the opposite sign to r²SCAN+rVV10.", "zero_point_term_to_add_eV": {"r²SCAN+rVV10": -0.05}}], "notes": ["Where two minima follow each other on the path, the saddle between them wasn't located. They can differ in conformation or in bonding.", "No rate is given, since the barrier or the vibrations that were calculated don't support one."], "states": {"about": "All of these are r²SCAN+rVV10's, unless a key names another method. An atom's number is its place in the cell, and a bonded neighbour is any atom within about 1.3 times the sum of the covalent radii, which at a saddle can be a mere contact. Energies count from the surface before the step, with any arriving gas far away. An imaginary wavenumber is from DFT's curvature along a direction that the optimiser's model gave, so its size is a lower limit. Stiff vibrations are the harmonic ones above 1300 cm⁻¹, of the atoms around the reacting bonds alone. A slab's gap and edges are those of the whole thin slab at its k-points, surface states and underside included, so they aren't the material's own. Where a molecule has no bound empty level, its LUMO is a state of its box. The dipole is the whole cell's, and is positive where its positive end is on top.", "in_order": [{"state": "the surface before the step", "is": "a minimum", "lengths_Å": {"O121–H124": 0.96}, "stiff_vibrations_per_cm": [3840], "bonded_neighbours_Å": {"O121": "H124 0.96, Hf97 2.03", "H124": "O121 0.96"}, "bader_charges_e": {"O121": -1.25, "H124": 0.57}, "gap_eV": {"r²SCAN+rVV10": 4.86, "HSE06-D3(BJ)": 5.98}, "band_edges_from_the_vacuum_eV": {"r²SCAN+rVV10": {"highest_filled": -7.01, "lowest_empty": -2.15}, "HSE06-D3(BJ)": {"highest_filled": -7.74, "lowest_empty": -1.76}}, "dipole_e_Å": 0.01}, {"state": "the arriving gas", "is": "a molecule of MoO₂Cl₂", "lengths_Å": {"Mo127–Cl131": 2.25}, "bonded_neighbours_Å": {"Mo127": "O128 1.68, O129 1.68, Cl131 2.25, Cl130 2.25", "Cl131": "Mo127 2.25"}, "bader_charges_e": {"Mo127": 2.46, "Cl131": -0.48}, "homo_lumo_gap_eV": {"r²SCAN+rVV10": 4.18, "HSE06-D3(BJ)": 5.28}}, {"state": "the adsorbed complex", "is": "a minimum off the path, the lowest that was found with the gas whole, which may lie at another site", "energy_eV": -2.4, "lengths_Å": {"Mo127–Cl131": 2.53, "O128–Hf100": 2.17, "Mo127–O109": 2.06}, "stiff_vibrations_per_cm": [3824], "bonded_neighbours_Å": {"Hf100": "O79 2.05, O94 2.06, O103 2.11, O112 2.13, O128 2.17, O88 2.24, O109 2.29", "O109": "Mo127 2.06, Hf107 2.27, Hf100 2.29, Hf97 2.33", "Mo127": "O129 1.67, O128 1.75, O109 2.06, O121 2.28, Cl130 2.30, Cl131 2.53", "O128": "Mo127 1.75, Hf100 2.17", "Cl131": "Mo127 2.53, Hf107 2.63"}, "bader_charges_e": {"Hf100": 2.73, "O109": -1.3, "Mo127": 2.62, "O128": -0.96, "Cl131": -0.64, "sum over the atoms from the gas": -0.19}, "gap_eV": {"r²SCAN+rVV10": 2.92, "HSE06-D3(BJ)": 4.01}, "dipole_e_Å": -0.35, "other_bonds_since_the_reactants": "Hf100–O128, Hf107–Cl131 and O109–Mo127 formed"}, {"state": "the path's start", "is": "a minimum", "energy_eV": -2.04, "lengths_Å": {"H124–Cl131": 2.34, "Mo127–O121": 2.08, "O121–H124": 0.97, "Mo127–Cl131": 2.53}, "stiff_vibrations_per_cm": [3680], "bonded_neighbours_Å": {"O121": "H124 0.97, Mo127 2.08, Hf97 2.20", "H124": "O121 0.97", "Mo127": "O129 1.73, O128 1.74, O121 2.08, O95 2.20, Cl130 2.27, Cl131 2.53", "Cl131": "Mo127 2.53"}, "bader_charges_e": {"O121": -1.22, "H124": 0.61, "Mo127": 2.65, "Cl131": -0.64, "sum over the atoms from the gas": -0.26}, "gap_eV": {"r²SCAN+rVV10": 2.24, "HSE06-D3(BJ)": 3.29}, "dipole_e_Å": -0.34, "other_bonds_since_the_reactants": "O95–Mo127, Hf101–O128 and Hf108–O129 formed"}, {"state": "the saddle", "is": "a saddle", "energy_eV": -1.73, "lengths_Å": {"H124–Cl131": 2.04, "Mo127–O121": 2.04, "O121–H124": 0.99, "Mo127–Cl131": 3.28}, "angles_deg": {"O121–H124–Cl131": 137, "Mo127–Cl131–H124": 49, "H124–O121–Mo127": 105, "Cl131–Mo127–O121": 60}, "imaginary_wavenumber_per_cm": 87, "stiff_vibrations_per_cm": [3220], "bonded_neighbours_Å": {"O121": "H124 0.99, Mo127 2.04, Hf97 2.19", "H124": "O121 0.99", "Mo127": "O128 1.72, O129 1.73, O121 2.04, O95 2.05, Cl130 2.25", "Cl131": "none"}, "bader_charges_e": {"O121": -1.24, "H124": 0.62, "Mo127": 2.66, "Cl131": -0.74}, "gap_eV": {"r²SCAN+rVV10": 2.02, "HSE06-D3(BJ)": 2.93}, "dipole_e_Å": -0.38, "other_bonds_since_the_reactants": "O95–Mo127, Hf101–O128 and Hf108–O129 formed"}, {"state": "intermediate 1", "is": "a minimum", "energy_eV": -2.38, "lengths_Å": {"H124–Cl131": 2.1, "Mo127–O121": 2.01, "O121–H124": 0.99, "Mo127–Cl131": 4.57}, "stiff_vibrations_per_cm": [3156], "bonded_neighbours_Å": {"O121": "H124 0.99, Mo127 2.01, Hf97 2.16", "H124": "O121 0.99", "Mo127": "O128 1.72, O129 1.75, O95 2.00, O121 2.01, Cl130 2.27", "Cl131": "Hf100 2.52"}, "bader_charges_e": {"O121": -1.25, "H124": 0.64, "Mo127": 2.69, "Cl131": -0.7}, "gap_eV": {"r²SCAN+rVV10": 1.87, "HSE06-D3(BJ)": 2.79}, "dipole_e_Å": -0.32, "other_bonds_since_the_reactants": "O95–Mo127, Hf100–Cl131, Hf101–O128 and Hf108–O129 formed"}, {"state": "the path's end", "is": "a minimum", "energy_eV": -2.09, "lengths_Å": {"H124–Cl131": 1.33, "Mo127–O121": 1.83, "O121–H124": 1.71, "Mo127–Cl131": 4.43}, "stiff_vibrations_per_cm": [2248], "bonded_neighbours_Å": {"O121": "Mo127 1.83, Hf97 2.17", "H124": "Cl131 1.33", "Mo127": "O128 1.73, O129 1.76, O121 1.83, O95 2.21, Cl130 2.27", "Cl131": "H124 1.33, Hf100 2.91"}, "bader_charges_e": {"O121": -1.1, "H124": 0.41, "Mo127": 2.67, "Cl131": -0.42}, "gap_eV": {"r²SCAN+rVV10": 2.66, "HSE06-D3(BJ)": 3.74}, "dipole_e_Å": -0.16, "other_bonds_since_the_reactants": "O95–Mo127, Hf100–Cl131, Hf101–O128 and Hf108–O129 formed"}, {"state": "the surface after the step", "is": "a minimum", "lengths_Å": {"Mo127–O121": 1.78}, "bonded_neighbours_Å": {"O121": "Mo127 1.78, Hf97 2.17", "Mo127": "O128 1.73, O129 1.76, O121 1.78, O95 2.36, Cl130 2.26"}, "bader_charges_e": {"O121": -1.03, "Mo127": 2.65}, "gap_eV": {"r²SCAN+rVV10": 2.83, "HSE06-D3(BJ)": 3.91}, "band_edges_from_the_vacuum_eV": {"r²SCAN+rVV10": {"highest_filled": -7.18, "lowest_empty": -4.35}, "HSE06-D3(BJ)": {"highest_filled": -7.92, "lowest_empty": -4.01}}, "dipole_e_Å": -0.11, "other_bonds_since_the_reactants": "O95–Mo127, Hf101–O128 and Hf108–O129 formed"}, {"state": "the leaving gas", "is": "a molecule of HCl", "lengths_Å": {"H124–Cl131": 1.28}, "stiff_vibrations_per_cm": [2971], "bonded_neighbours_Å": {"H124": "Cl131 1.28", "Cl131": "H124 1.28"}, "bader_charges_e": {"H124": 0.29, "Cl131": -0.29}, "homo_lumo_gap_eV": {"r²SCAN+rVV10": 7.77, "HSE06-D3(BJ)": 8.29}}]}, "structures": {"about": "Positions in Å of the reacting groups and the atoms that hold them, with the vacuum along +z. The slab is periodic in its plane, so two bonded atoms may be printed a cell apart. The minima and saddles are r²SCAN+rVV10's.", "the path's start": "O95 6.47 8.75 15.38; Hf97 8.34 9.36 14.72; Hf100 10.76 6.90 14.82; Hf101 5.14 10.68 14.92; Hf108 5.00 7.10 15.20; O121 8.21 9.93 16.84; H124 8.94 9.47 17.29; Mo127 6.43 9.11 17.55; O128 5.59 10.55 17.06; O129 5.27 7.84 17.40; Cl130 6.46 9.67 19.74; Cl131 8.22 7.43 18.17", "the saddle": "O95 6.48 8.79 15.41; Hf97 8.39 9.37 14.69; Hf100 10.73 6.89 14.90; Hf101 5.13 10.68 14.89; Hf108 5.00 7.07 15.22; O121 8.27 9.84 16.83; H124 8.92 9.23 17.27; Mo127 6.44 9.17 17.42; O128 5.48 10.57 17.15; O129 5.34 7.82 17.43; Cl130 7.05 9.31 19.58; Cl131 9.08 7.23 17.64", "the path's end": "O95 6.33 8.76 15.20; Hf97 8.33 9.32 14.72; Hf100 10.76 6.88 14.88; Hf101 5.12 10.65 14.92; Hf108 4.95 7.11 15.15; O121 8.15 8.97 16.86; H124 9.48 8.06 17.45; Mo127 6.41 8.93 17.41; O128 5.63 10.45 17.13; O129 5.18 7.68 17.28; Cl130 6.83 8.85 19.63; Cl131 10.49 7.26 17.75"}, "notes_on_the_results": {"doubts": ["O121–H124 parted between intermediate 1 and the path's end, where no saddle was located, so the saddles given are those of other parts of the step."]}, "run_times": ["search for the step's paths with the learned potential PET-MAD and D3(BJ) (131 atoms): 3,722 s on 16 vCPUs (Intel Xeon).", "first guesses at the step's saddles with the learned potential PET-MAD and D3(BJ) (131 atoms): 373 s on 16 vCPUs (AMD EPYC).", "searches for saddles and their ends with a learned potential, and not DFT, 3 runs (131 atoms): 21 to 293 s each on one shared H100.", "turning groups about their bonds, with no energies: 2 s on 4 vCPUs (Intel Xeon).", "relaxations with a learned potential, and not DFT, 2 runs (129 to 131 atoms): 42 s each on one shared H100.", "checks of the proposed structures with the learned potential PET-MAD and D3(BJ), 2 runs (131 atoms): 40 to 475 s each on 8 vCPUs (AMD EPYC, Intel Xeon).", "r²SCAN+rVV10 relaxation in our DFT code, with the learned potential PET-MAD choosing the steps, 11 runs (126 to 131 atoms): 46 to 288 s each on 16 vCPUs (AMD EPYC, AMD EPYC 9755, Intel Xeon).", "r²SCAN+rVV10 single point in our DFT code, with a search for lower electronic states, 15 runs (126 to 131 atoms): 105 to 534 s each on 16 vCPUs (AMD EPYC, AMD EPYC 9755, Intel Xeon).", "r²SCAN+rVV10 relaxation of a molecule in our DFT code, with the learned potential PET-MAD choosing the steps, 2 runs (2 to 5 atoms): 17 s each on 8 vCPUs (AMD EPYC).", "r²SCAN+rVV10 single point of a molecule in our DFT code, with a search for lower electronic states, 2 runs (2 to 5 atoms): 17 to 25 s each on 8 vCPUs (AMD EPYC).", "r²SCAN+rVV10 search for saddles and their ends in our DFT code, with the learned potential PET-MAD choosing the steps (131 atoms): 1,575 s on 16 vCPUs (AMD EPYC).", "search for the lowest product with the learned potential PET-MAD and D3(BJ) (131 atoms): 318 s on 16 vCPUs (AMD EPYC).", "relaxations with the learned potential PET-MAD and D3(BJ) (129 atoms): 87 s on 16 vCPUs (AMD EPYC).", "rev-vdW-DF2 single point in our DFT code, with a search for lower electronic states, 3 runs (126 to 131 atoms): 72 to 124 s each on 16 vCPUs (AMD EPYC, Intel Xeon 6975P-C).", "RPBE single point in our DFT code, with a search for lower electronic states, 3 runs (126 to 131 atoms): 60 to 141 s each on 16 vCPUs (AMD EPYC, AMD EPYC 9755).", "HSE06-D3(BJ) single point in our DFT code, with a search for lower electronic states, 2 runs (126 to 129 atoms): 18 to 23 s each on one H200.", "ωB97M-V single point in our DFT code, with a search for lower electronic states, 2 runs (126 to 129 atoms): 56 to 74 s each on one H200.", "rev-vdW-DF2 single point of a molecule in our DFT code, with a search for lower electronic states, 2 runs (2 to 5 atoms): 18 to 24 s each on 8 vCPUs (AMD EPYC, Intel Xeon).", "RPBE single point of a molecule in our DFT code, with a search for lower electronic states, 2 runs (2 to 5 atoms): 9 to 14 s each on 8 vCPUs (AMD EPYC, Intel Xeon).", "HSE06-D3(BJ) single point of a molecule in our DFT code, with a search for lower electronic states, 2 runs (2 to 5 atoms): 19 to 22 s each on 8 vCPUs (AMD EPYC, Intel Xeon).", "ωB97M-V single point of a molecule in our DFT code, with a search for lower electronic states, 2 runs (2 to 5 atoms): 39 to 44 s each on 8 vCPUs (AMD EPYC).", "rev-vdW-DF2 single points on 5 structures in our DFT code, with a search for lower electronic states (131 atoms): 857 s on 16 vCPUs (AMD EPYC 9755).", "RPBE single points on 5 structures in our DFT code, with a search for lower electronic states (131 atoms): 538 s on 16 vCPUs (AMD EPYC 9755).", "HSE06-D3(BJ) single points on 5 structures in our DFT code, with a search for lower electronic states (131 atoms): 115 s on one H100.", "ωB97M-V single points on 5 structures in our DFT code, with a search for lower electronic states (131 atoms): 323 s on one H100.", "r²SCAN+rVV10 force constants by finite differences in our DFT code, 7 runs (126 to 131 atoms): 236 to 1,218 s each on 16 vCPUs (AMD EPYC, AMD EPYC 9755, Intel Xeon 6975P-C).", "r²SCAN+rVV10 force constants by finite differences in our DFT code, 2 runs (2 to 5 atoms): 46 to 70 s each on 8 vCPUs (AMD EPYC).", "HSE06-D3(BJ) single point in our DFT code, with a search for lower electronic states (131 atoms): 23 s on one H100.", "ωB97M-V single point in our DFT code, with a search for lower electronic states (131 atoms): 55 s on one H100.", "search for paths from the adsorbed complex with the learned potential PET-MAD and D3(BJ) (131 atoms): 4,237 s on 8 vCPUs (AMD EPYC 9755).", "r²SCAN+rVV10 search for a saddle in our DFT code, with the learned potential PET-MAD choosing the steps (131 atoms): 250 s on 16 vCPUs (AMD EPYC 9755)."]}